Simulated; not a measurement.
{"material": "amorphous Si₈₁N₁₉ at 2.413 g/cm³", "family": "covalent amorphous films", "design": {"base": "Si", "second": "N", "second_percent": 19, "third": null, "third_percent": 0, "fourth": null, "fourth_percent": 0, "packing": 97}, "nominal_atomic_percent": {"N": 19.0, "Si": 81.0}, "method": "One cell of this glass, which learned potentials quenched from the melt and DFT then relaxed. One cell's values scatter about the glass's. Springs hindered gas molecules from forming while it was hot, and where there is Si they also hinder any O from bonding to C or H. The density is an input. So fast a quench leaves far more dangling bonds than a real film has, and the composition may really crystallise or unmix. VASP then calculated the cells in r²SCAN+rVV10 at one k-point, without spin. A cell counts as relaxed if no force is over 0.15 eV/Å. A learned potential proposes how the ions follow a strain or a field, and directions in which it slides are pinned. That can leave one cell's modulus a fifth too high. The moduli are Voigt's averages, an upper bound. Neighbours are counted within 0.4 Å of the sum of their covalent radii but not across four-membered rings, and their means are over the atoms other than hydrogen. The mean bond length averages each kind of bond's median, and leaves out bonds to hydrogen. The formation energy is from the elements' crystals and molecules, whose runs had their own cutoff and k-meshes, with no correction. The electrons' responses are plain r²SCAN's. The spectrum is of independent electrons on a finer mesh, with the empty bands raised by HSE06's shift. The index is at 633 nm, from ε∞ in a finite field, with that spectrum's dispersion. A defect's absorption can pull a cell's index below √ε∞.", "check_against_measurements": {"summary": "Against measurements on deposited films, at their measured densities, this method's mean error, and its root-mean-square error in a change, were: Young's modulus 15% high and 31% (9 cases, and 4 with no value); index 31% high and 76% (10 cases, and 7 with no value); dielectric constant κ 4% low and 23% (13 cases, and 1 with no value). Over amorphous materials of all sorts, they were 1% high and 2% for 50 bond lengths, and 1% high and 13% for 53 coordination numbers. The index did no better than predicting no change. No formation energy or thermal conductivity was compared.", "properties": {"Young's modulus": {"bar": "missed, with an error in a change of 31%, against a bar of 22% and 143% for predicting no change", "least_change_taken_as_resolved": "37%"}, "dielectric constant κ": {"bar": "missed, with an error in a change of 23%, against a bar of 15% and 40% for predicting no change", "least_change_taken_as_resolved": "27%"}, "mean bond length": {"bar": "missed, with an error in a change of 2.7% among films, against a bar of 2% and 22% for predicting no change", "least_change_taken_as_resolved": "4%"}, "mean coordination number": {"bar": "missed, with an error in a change of 13% (15% among films), against a bar of 10% and 69% for predicting no change", "least_change_taken_as_resolved": "17%"}}, "failed": {"refractive index": "an error in a change of 76%, against a bar of 3.5% and 18% for predicting no change"}}, "atoms_in_the_cell": {"N": 18, "Si": 79}, "density_g_per_cm3": 2.413, "youngs_modulus_gpa": 134.874, "mean_coordination": 3.856, "mean_bond_length_angstrom": 2.196, "formation_energy_ev_per_atom": -0.105, "pressure_gpa": -1.183, "bulk_modulus_gpa": 86.221, "shear_modulus_gpa": 54.416, "hse06_gap_between_levels_at_gamma_ev": 0.516, "failures": ["It gave no response to a field. Its gap in r²SCAN is under 0.25 eV, which is too narrow for a finite field."], "structure_from_the_learned_potential": {"cubic_cell_side_angstrom": 11.936, "positions_angstrom": {"N": [[7.476, 9.084, 2.84], [0.656, 1.646, 9.665], [3.11, 2.779, 9.783], [5.273, 1.099, 10.711], [2.62, 0.438, 11.306], [7.188, 8.902, 7.351], [6.431, 6.094, 7.297], [0.684, 8.019, 5.649], [6.979, 4.527, 4.975], [9.862, 7.875, 6.309], [4.951, 8.321, 3.761], [6.741, 6.335, 2.748], [0.58, 1.888, 0.593], [11.45, 9.04, 8.231], [7.454, 7.418, 5.099], [3.754, 0.255, 8.686], [11.375, 10.425, 5.961], [8.612, 10.086, 5.243]], "Si": [[8.409, 1.747, 11.009], [8.532, 5.359, 10.822], [9.621, 6.183, 6.885], [3.498, 9.437, 0.529], [5.735, 0.181, 0.187], [5.971, 1.166, 4.516], [10.756, 9.279, 2.854], [11.405, 5.442, 3.969], [7.644, 8.734, 1.111], [2.77, 4.069, 4.439], [1.711, 2.693, 8.75], [4.905, 5.409, 7.807], [6.269, 2.409, 10.099], [3.909, 9.342, 4.759], [11.08, 2.416, 3.492], [7.379, 1.515, 1.236], [0.199, 7.688, 3.978], [1.939, 7.105, 2.397], [11.268, 11.002, 10.92], [3.024, 5.65, 6.374], [5.969, 3.251, 1.923], [5.34, 3.888, 11.7], [11.343, 4.532, 6.39], [1.422, 4.838, 2.659], [9.766, 3.456, 10.148], [4.299, 2.44, 3.431], [9.577, 1.2, 4.742], [0.645, 6.052, 9.6], [0.787, 2.97, 5.104], [1.186, 3.548, 0.59], [11.758, 0.919, 8.28], [6.689, 2.995, 5.884], [9.965, 5.649, 0.753], [0.916, 0.85, 11.192], [1.138, 11.013, 5.945], [10.309, 2.863, 7.878], [3.903, 1.047, 7.142], [6.474, 10.508, 7.469], [3.668, 1.14, 10.146], [8.902, 11.499, 10.246], [7.916, 0.507, 3.254], [1.26, 4.819, 7.746], [2.368, 9.751, 7.742], [8.442, 11.8, 7.882], [8.604, 10.191, 3.506], [11.502, 8.772, 11.525], [2.197, 10.716, 3.849], [2.372, 7.985, 6.171], [8.564, 1.965, 6.719], [5.072, 11.325, 5.766], [4.871, 7.059, 9.687], [9.803, 11.168, 5.971], [9.915, 7.99, 1.073], [6.103, 6.943, 1.212], [3.44, 11.723, 0.797], [7.033, 10.272, 11.35], [7.46, 5.887, 5.938], [1.535, 1.338, 6.59], [7.258, 4.741, 3.238], [6.634, 7.814, 3.677], [9.683, 4.398, 2.779], [8.299, 8.604, 6.027], [0.568, 10.629, 2.116], [11.522, 4.665, 11.228], [0.326, 10.469, 8.835], [4.378, 10.54, 8.675], [9.039, 6.806, 9.1], [6.266, 5.86, 11.155], [2.745, 0.803, 2.798], [6.86, 7.478, 8.32], [4.958, 9.319, 10.597], [3.092, 3.973, 11.145], [0.5, 1.055, 2.129], [11.323, 8.781, 6.538], [11.081, 7.854, 9.442], [5.305, 3.025, 7.814], [2.693, 6.342, 10.661], [4.178, 7.935, 2.212], [1.707, 7.968, 0.229]]}}, "structure_relaxed_by_dft": {"cubic_cell_side_angstrom": 11.936, "positions_angstrom": {"N": [[7.507, 9.062, 2.851], [0.657, 1.665, 9.687], [3.109, 2.754, 9.779], [5.267, 1.06, 10.713], [2.596, 0.434, 11.333], [7.199, 8.893, 7.344], [6.458, 6.068, 7.303], [0.689, 8.024, 5.64], [6.972, 4.519, 4.966], [9.872, 7.866, 6.33], [4.952, 8.341, 3.751], [6.705, 6.326, 2.76], [0.558, 1.891, 0.612], [11.484, 9.021, 8.239], [7.469, 7.41, 5.099], [3.732, 0.239, 8.696], [11.382, 10.434, 5.987], [8.646, 10.081, 5.247]], "Si": [[8.404, 1.762, 10.974], [8.524, 5.366, 10.838], [9.627, 6.172, 6.894], [3.517, 9.46, 0.532], [5.747, 0.16, 0.205], [5.977, 1.174, 4.478], [10.776, 9.314, 2.861], [11.369, 5.453, 3.956], [7.635, 8.719, 1.116], [2.786, 4.082, 4.424], [1.696, 2.719, 8.774], [4.909, 5.403, 7.78], [6.25, 2.38, 10.081], [3.911, 9.365, 4.756], [11.046, 2.407, 3.482], [7.4, 1.525, 1.224], [0.171, 7.695, 3.978], [1.913, 7.126, 2.405], [11.262, 11.011, 10.924], [3.046, 5.655, 6.345], [5.963, 3.238, 1.897], [5.359, 3.872, 11.67], [11.373, 4.528, 6.368], [1.41, 4.841, 2.646], [9.782, 3.48, 10.136], [4.287, 2.453, 3.406], [9.558, 1.215, 4.767], [0.672, 6.055, 9.604], [0.8, 2.961, 5.07], [1.189, 3.54, 0.587], [11.77, 0.947, 8.276], [6.663, 2.997, 5.875], [9.976, 5.665, 0.751], [0.893, 0.855, 11.21], [1.148, 11.021, 5.925], [10.304, 2.867, 7.845], [3.896, 1.068, 7.168], [6.46, 10.493, 7.478], [3.652, 1.111, 10.164], [8.897, 11.492, 10.233], [7.932, 0.495, 3.239], [1.285, 4.834, 7.738], [2.353, 9.789, 7.717], [8.421, 11.801, 7.882], [8.632, 10.182, 3.508], [11.495, 8.786, 11.538], [2.185, 10.725, 3.843], [2.378, 7.992, 6.174], [8.529, 1.977, 6.733], [5.074, 11.348, 5.762], [4.858, 7.063, 9.707], [9.809, 11.185, 5.988], [9.914, 7.991, 1.093], [6.084, 6.942, 1.217], [3.421, 11.726, 0.83], [7.047, 10.258, 11.363], [7.476, 5.873, 5.934], [1.539, 1.348, 6.579], [7.241, 4.736, 3.225], [6.632, 7.812, 3.687], [9.659, 4.373, 2.765], [8.315, 8.601, 6.021], [0.622, 10.589, 2.045], [11.538, 4.681, 11.234], [0.329, 10.472, 8.841], [4.36, 10.522, 8.697], [9.06, 6.795, 9.107], [6.25, 5.867, 11.162], [2.729, 0.818, 2.821], [6.879, 7.465, 8.319], [4.964, 9.325, 10.602], [3.102, 3.949, 11.159], [0.48, 1.027, 2.141], [11.335, 8.775, 6.547], [11.094, 7.843, 9.461], [5.293, 3.021, 7.807], [2.712, 6.333, 10.71], [4.166, 7.945, 2.209], [1.702, 8.01, 0.248]]}}, "run_times": ["melt and quenches on learned NEPs in LAMMPS, and an anneal on PET-MAD-S 1.6, 6 runs (97 to 104 atoms): 3,453 to 4,203 s each on 4 vCPUs (AMD EPYC).", "r²SCAN+rVV10 relaxation in VASP, 6 runs (97 to 104 atoms): 457 to 1,343 s each on 16 vCPUs (AMD EPYC).", "r²SCAN response to a field in VASP, 2 runs (103 to 104 atoms): 2,621 to 5,636 s each on 16 vCPUs (AMD EPYC).", "r²SCAN+rVV10 force constants in VASP, 2 runs (103 to 104 atoms): 867 to 957 s each on 16 vCPUs (AMD EPYC).", "r²SCAN+rVV10 elastic constants in VASP, 6 runs (97 to 104 atoms): 906 to 2,067 s each on 16 vCPUs (AMD EPYC, Intel Xeon).", "HSE06 levels in VASP, 4 runs (97 to 104 atoms): 115 to 143 s each on 16 vCPUs (AMD EPYC).", "r²SCAN optical spectrum in VASP, 4 runs (97 to 104 atoms): 624 to 806 s each on 16 vCPUs (AMD EPYC).", "r²SCAN response to a field in VASP, with no result, 2 runs: 86 to 274 s each on 16 vCPUs (AMD EPYC)."]}